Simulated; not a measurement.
{"fragment": "CH3CH(CH2)OH", "formula": "C3H7O", "face": "Ir(111)", "about": "Part of a network of reactions for the thermal atomic layer deposition of Ir on itself. The slab was cut from the crystal at rev-vdW-DF2's lattice (a = 3.859 Å), and is 11.1 Å thick, with its lowest 67% of atoms held. In rev-vdW-DF2's tests of this slab with Cl, CO and an adatom, a finer k-mesh than the energies' moved an energy of adsorption by up to 0.02 eV (1.0%), a wider cell (where the site was the same) by 0.05 eV (2.3%), and more held layers by 0.06 eV (2.9%), where the percentages are of those energies' mean size.", "method": "Plane-wave PAW DFT. rev-vdW-DF2 made the structures and vibrations, from starts that learned potentials proposed, and r²SCAN+rVV10, optB88-vdW and RPBE are single points on those structures. optB88-vdW is close kin to rev-vdW-DF2, so their agreement shows little, and RPBE has no dispersion, so it binds large fragments too weakly. A star marks what is adsorbed. Each fragment is alone in its cell on a clean face, where a film that grows is crowded and rough. Energies are electronic, with no zero-point energy unless they say so. The slab is Ir96, with its lowest 64 atoms held, in a cell of 1.03 nm² by 30 Å, with a dipole correction. Its k-mesh is 2×2 shifted for structures and 3×3 shifted for energies, which are extrapolated from a Gaussian smearing of 0.2 eV. Each energy had a search for lower electronic states. rev-vdW-DF2's also tested for a magnet, and the other methods have spin only where it found one. Free molecules and solids were relaxed in rev-vdW-DF2 too, in cells and meshes of their own, and each method has one cutoff for them and the slab. Atoms count as bonded within 1.22 times the sum of their covalent radii plus 0.1 Å, and hollows of different stacking aren't told apart. Wavenumbers are with the slab held still, so by the reduced mass the stretch of a bond to one of its atoms is too low, by up to about half where that atom is much the lighter.", "search": "The learned potential PET-MAD relaxed 112 starts, which were made by docking it at random sites. It then tried 64 changes to the lowest. Another learned potential relaxed 144 more starts. DFT relaxed 2 of the proposed structures.", "known_errors": ["Against 9 binding energies of H, O and small molecules on Ru, Rh and Ir, derived from measurements, the mean absolute error was 0.33 eV (29% of the mean size) in rev-vdW-DF2, 0.49 (43%) in r²SCAN+rVV10, 0.33 (29%) in optB88-vdW and 0.29 (25%) in RPBE. In rev-vdW-DF2, all of them were too strong. RPBE's error is mostly that of NH₃ and two alkanes, which it binds too weakly or not at all. In rev-vdW-DF2, 7 differences between them of over 0.2 eV (0.61 on average) were 25% off, and 100% had the right sign. So rev-vdW-DF2 missed our pass mark (0.2 eV and 25%, with differences under 50% off and 85% right in sign). Trends between faces are barely tested. No measured case had a halogen, a precursor or a large ligand, or was on Mo or a compound.", "A random 75 early fragments were searched again, about three times as hard and from another seed. In rev-vdW-DF2 that found a state over 0.1 eV lower (3% of a mean formation energy) in 6 of them, by at most 0.8 eV. The larger ones among them had had about 50 to 65 starts on PET-MAD, where later ones have 112."], "first_starts_that_became_something_else_on_PET-MAD": {"CH3CHCH2* + OH*": 4}, "formation_energy_eV": {"reaction": "3 CH4(g) + H2O(g) → CH3CH(CH2)OH* + 3.5 H2(g)", "rev-vdW-DF2": 1.56, "r²SCAN+rVV10": 1.57, "optB88-vdW": 1.53, "RPBE": 3.07, "range": "1.54 eV, 80% of their mean size (0.04 eV without RPBE)", "signs": "agree"}, "in_rev-vdW-DF2": {"bonded": "C to 1 Ir; O to 1 Ir", "bonds_to_the_slab_Å": {"C1–Ir(s)": [2.12], "O10–Ir(s)": [2.2]}, "own_bonds_Å": {"C1–C4": 1.52, "C4–C6": 1.52, "C4–O10": 1.48}, "bader_charge_e": -0.04, "bader_charges_e": {"C1": -0.12, "C4": 0.41, "C6": 0.02, "O10": -1.0}, "work_function_eV": {"clean": 5.75, "with_it": 4.71}, "d_band_centre_of_the_bonded_atoms_when_clean_eV": -2.13, "largest_move_of_a_slab_atom_Å": 0.12, "wavenumbers_cm-1": "59 110 122 159 214 240 275 407 488 581 592 707 784 894 949 1020 1057 1115 1123 1235 1284 1328 1357 1389 1436 1439 2891 2921 2943 2975 3012 3029 3515", "poses_and_their_eV_above_it_on_the_structures_mesh": [["C to 1 Ir; O to 1 Ir", 0.0], ["C to 1 Ir; O to 1 Ir", 0.09]], "structure_Å": "C1 0.00 0.00 2.24; H2 -0.14 -1.04 2.58; H3 -0.85 0.59 2.62; C4 1.27 0.57 2.83; H5 1.38 1.64 2.55; C6 1.37 0.41 4.34; H7 1.31 -0.65 4.62; H8 2.31 0.83 4.71; H9 0.53 0.94 4.82; O10 2.48 -0.04 2.24; H11 2.47 -1.00 2.43; Ir(s) -0.13 0.02 0.12; Ir(s) 2.62 0.03 0.04"}, "run_times": ["a search for a fragment's poses with the learned potential PET-MAD (107 atoms): 806 s on 16 vCPUs (AMD EPYC).", "relaxations with a learned potential, and not DFT (107 atoms): 24 s on one shared H100.", "rev-vdW-DF2 relaxation of a slab, 3 runs (96 to 107 atoms): 58 to 198 s each on 16 vCPUs (AMD EPYC).", "rev-vdW-DF2 single point on a slab, with a search for lower electronic states, 3 runs (96 to 107 atoms): 37 to 886 s each on 16 vCPUs (AMD EPYC).", "r²SCAN+rVV10 single point on a slab, with a search for lower electronic states, 2 runs (96 to 107 atoms): 276 to 453 s each on 16 vCPUs (AMD EPYC).", "optB88-vdW single point on a slab, with a search for lower electronic states, 2 runs (96 to 107 atoms): 70 to 122 s each on 16 vCPUs (AMD EPYC, Intel Xeon).", "RPBE single point on a slab, with a search for lower electronic states, 2 runs (96 to 107 atoms): 52 to 120 s each on 16 vCPUs (AMD EPYC).", "rev-vdW-DF2 force constants of an adsorbate by finite differences in the DFT code, 2 runs (107 atoms): 1,178 to 1,447 s each on 16 vCPUs (AMD EPYC)."]}